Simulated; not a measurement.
{"formula": "K3Mo10O30", "space_group": "C2/m", "property": "sound speeds, the Debye temperature, and rough estimates of the thermal conductivity", "method": {"name": "Christoffel's equation for sound, starting from the crystal as relaxed in AM05", "program": "VASP 6.6.1", "in_general": "The elastic constants, from strained cells in the ground state's own method, give the speeds and the Debye temperature. Cahill's model gives the conductivity of a glass, and Slack's formula a rough one for the crystal, with no scattering calculated and the anharmonicity guessed from Poisson's ratio. In our test on 51 measured crystals, with r²SCAN's elastic constants, Slack's was typically off by a factor of 2.6, either way. The ground state's own program gives the stresses. Our own scripts fit the elastic constants to them, and apply the published formulas."}, "values": {"longitudinal_sound_speed_of_a_polycrystal_in_km/s": null, "shear_sound_speed_of_a_polycrystal_in_km/s": null, "Debye_mean_of_the_sound_speeds_in_km/s": null, "highest_sound_speed_in_any_direction_in_km/s": null, "lowest_sound_speed_in_any_direction_in_km/s": null, "acoustic_impedance_of_a_polycrystal_in_MRayl": null, "Debye_temperature_from_the_elastic_constants_in_K": null, "least_lattice_thermal_conductivity_at_300_K_by_Cahill's_model_in_W/(m_K)": null, "lattice_thermal_conductivity_at_300_K_by_Slack's_formula_in_W/(m_K)": null}, "structure": {"cell": {"a": 19.088, "b": 7.532, "c": 10.243, "beta": 120.3}, "sites": [["K", "2a", 0, 0, 0], ["K", "4i", 0.316, 0, 0.7684], ["Mo", "4i", 0.2799, 0, 0.3266], ["Mo", "8j", 0.0757, 0.2454, 0.4589], ["Mo", "8j", 0.14, 0.25, 0.8449], ["O", "4e", 0.25, 0.25, 0], ["O", "4i", 0.0775, 0, 0.4881], ["O", "4i", 0.1436, 0, 0.8294], ["O", "4i", 0.1866, 0, 0.1673], ["O", "4i", 0.2603, 0, 0.4721], ["O", "4i", 0.3447, 0, 0.1896], ["O", "4i", 0.417, 0, 0.5068], ["O", "8j", 0.0389, 0.2519, 0.6463], ["O", "8j", 0.0934, 0.2775, 0.9468], ["O", "8j", 0.0954, 0.2476, 0.3152], ["O", "8j", 0.1814, 0.258, 0.6605]], "relaxed_in": "AM05", "starting_structure": "a measured one from the Crystallography Open Database"}, "notes_on_the_results": {"notes": ["Sound, from the elastic constants by VASP's AM05: not settled, since a strained cell's calculation failed."]}, "run_times": {"this_calculation": ["The learned potential PET-OMat, finite-difference Hessian to precondition DFT's relaxation, 7 runs (43 atoms): 20 to 26 s each on 4 vCPUs (AMD EPYC), summing to 2.6 min.", "VASP, AM05 relaxation in a fixed cell for the elastic constants, 6 runs (43 atoms, 245 k-points): from 3.8 h (8 steps) to 12 h (10 steps) on 32 vCPUs, summing to 53 h.", "VASP, AM05 relaxation in a fixed cell for the elastic constants, unfinished (43 atoms, 245 k-points): 13 h on 32 vCPUs (AMD EPYC).", "Together these used 2095 vCPU-hours."]}}